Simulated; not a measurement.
{"material": "amorphous Nb₀.₆La₀.₄O₂.₁ on GaN", "family": "amorphous insulators on GaN and silicon carbide", "design": {"channel": "GaN", "host": "Nb", "guest": "La", "share": 0.4, "nitrogen": 0}, "what": "one periodic stack of amorphous Nb₀.₆La₀.₄O₂.₁ and GaN(0001), with two interfaces", "formula": "Ga120La13Nb19H18N120O76", "method": "Quenched from the melt with the learned potential PET-MAD, and partly relaxed in r²SCAN with the channel's inner planes held. The barriers use this stack's line-up, HSE06 edges for the channel, and dielectric-dependent PBE0 edges for the vibrating glass. The channel is two mirrored halves, whose backs are capped with hydrogen and face each other across a gap.", "check_against_measurements": {"summary": "Barriers for holes were compared with 18 photoemission values from three groups, mostly of simple oxides on GaN. A change of insulator within one group's values was 0.63 eV off, against 1.03 eV for predicting no change, but among the metal oxides alone it was hardly better than predicting no change. Barriers for electrons failed the same check (1.6 eV off, no better than no change), and oxynitrides, the interface's own dipole and the other properties are unchecked.", "properties": {"barrier for holes": {"bar": "missed, with an error in a change of 0.63 eV, where 0.5 was allowed and predicting no change gives 1.03", "least_change_taken_as_resolved": "0.65 eV"}}, "failed": {"barrier for electrons": "an error in a change of 1.63 eV, against a bar of 0.50 and 1.60 for predicting no change"}}, "known_limit": "Against 12 measured cases on GaN and SiC, ten of this method's conduction edges were within about 0.8 eV, as often high as low. MgO's was about 3 eV too low, and that of an oxide of Al and Ti 1.5 eV too high. So a change in the barrier for electrons between insulators was no better than predicting none.", "caveats": ["By our own rule, a cell is partly crystallised if its cations' strongest Bragg peak is over half a perfect crystal's. Glassy ones have 0.15 to 0.4 of it, and some lie between.", "The hybrid's gaps of these glasses can miss those of real films by about 2 eV either way. Silica's is 9.9 eV against a measured 8.9 (Afanas'ev and Stesmans, 2000), and MgO's barriers on GaN are 2.3 eV for holes and 0.1 for electrons, against a measured 1.2 and 2.8 (Supardan and colleagues, 2019)."], "quench_ps": 13.8, "partly_crystallised": false, "strongest_bragg_peak_of_the_cations": 0.244, "barriers_ev": {"electrons": 1.993, "holes": 0.039}, "r2scan_gap_at_one_k_point_ev": 2.049, "largest_force_left_ev_angstrom": 0.105, "structure_from_learned_potential": {"lattice_angstrom": [[9.567, 5.524, 0.0], [-9.567, 5.524, 0.0], [0.0, 0.0, 47.803]], "sites_fractional": [["Ga", 0.0009, 0.5033, 0.5921], ["Ga", 0.1651, 0.8348, 0.5876], ["Ga", 0.0004, 0.0025, 0.585], ["Ga", 0.1635, 0.3337, 0.5865], ["Ga", 0.3334, 0.6768, 0.5892], ["Ga", 0.3315, 0.1655, 0.5857], ["Ga", 0.4986, 0.5029, 0.5796], ["Ga", 0.6622, 0.8327, 0.5852], ["Ga", 0.5003, 0.9979, 0.5882], ["Ga", 0.67, 0.3364, 0.5808], ["Ga", 0.8376, 0.676, 0.5877], ["Ga", 0.8353, 0.1668, 0.5876], ["N", 0.1625, 0.6663, 0.5745], ["N", 0.3359, 0.0016, 0.574], ["N", 0.1686, 0.1708, 0.5723], ["N", 0.3318, 0.505, 0.5747], ["N", 0.4977, 0.8346, 0.5723], ["N", 0.5011, 0.3351, 0.5734], ["N", 0.6675, 0.6675, 0.5731], ["N", 0.8312, 0.9995, 0.573], ["N", 0.6667, 0.1675, 0.5743], ["N", 0.8349, 0.506, 0.575], ["N", 0.0024, 0.8367, 0.5727], ["N", 0.9975, 0.3359, 0.5747], ["Ga", 0.1657, 0.6664, 0.5336], ["Ga", 0.3335, 0.9989, 0.5329], ["Ga", 0.1665, 0.1671, 0.532], ["Ga", 0.3307, 0.5012, 0.5323], ["Ga", 0.4987, 0.833, 0.5323], ["Ga", 0.499, 0.332, 0.5309], ["Ga", 0.6691, 0.6688, 0.5316], ["Ga", 0.8334, 0.0003, 0.5323], ["Ga", 0.6664, 0.1643, 0.5323], ["Ga", 0.8367, 0.503, 0.5328], ["Ga", 0.0014, 0.8341, 0.5323], ["Ga", 0.9991, 0.3342, 0.5334], ["N", 0.0, 0.5, 0.5192], ["N", 0.1667, 0.8333, 0.5192], ["N", 0.0, 0.0, 0.5192], ["N", 0.1667, 0.3333, 0.5192], ["N", 0.3333, 0.6667, 0.5192], ["N", 0.3333, 0.1667, 0.5192], ["N", 0.5, 0.5, 0.5192], ["N", 0.6667, 0.8333, 0.5192], ["N", 0.5, 0.0, 0.5192], ["N", 0.6667, 0.3333, 0.5192], ["N", 0.8333, 0.6667, 0.5192], ["N", 0.8333, 0.1667, 0.5192], ["Ga", 0.0, 0.5, 0.4783], ["Ga", 0.1667, 0.8333, 0.4783], ["Ga", 0.0, 0.0, 0.4783], ["Ga", 0.1667, 0.3333, 0.4783], ["Ga", 0.3333, 0.6667, 0.4783], ["Ga", 0.3333, 0.1667, 0.4783], ["Ga", 0.5, 0.5, 0.4783], ["Ga", 0.6667, 0.8333, 0.4783], ["Ga", 0.5, 0.0, 0.4783], ["Ga", 0.6667, 0.3333, 0.4783], ["Ga", 0.8333, 0.6667, 0.4783], ["Ga", 0.8333, 0.1667, 0.4783], ["N", 0.1667, 0.6667, 0.4649], ["N", 0.3333, 1.0, 0.4649], ["N", 0.1667, 0.1667, 0.4649], ["N", 0.3333, 0.5, 0.4649], ["N", 0.5, 0.8333, 0.4649], ["N", 0.5, 0.3333, 0.4649], ["N", 0.6667, 0.6667, 0.4649], ["N", 0.8333, 1.0, 0.4649], ["N", 0.6667, 0.1667, 0.4649], ["N", 0.8333, 0.5, 0.4649], ["N", 0.0, 0.8333, 0.4649], ["N", 1.0, 0.3333, 0.4649], ["Ga", 0.1667, 0.6667, 0.424], ["Ga", 0.3333, 1.0, 0.424], ["Ga", 0.1667, 0.1667, 0.424], ["Ga", 0.3333, 0.5, 0.424], ["Ga", 0.5, 0.8333, 0.424], ["Ga", 0.5, 0.3333, 0.424], ["Ga", 0.6667, 0.6667, 0.424], ["Ga", 0.8333, 1.0, 0.424], ["Ga", 0.6667, 0.1667, 0.424], ["Ga", 0.8333, 0.5, 0.424], ["Ga", 0.0, 0.8333, 0.424], ["Ga", 1.0, 0.3333, 0.424], ["N", 0.0, 0.5, 0.4106], ["N", 0.1667, 0.8333, 0.4106], ["N", 0.0, 0.0, 0.4106], ["N", 0.1667, 0.3333, 0.4106], ["N", 0.3333, 0.6667, 0.4106], ["N", 0.3333, 0.1667, 0.4106], ["N", 0.5, 0.5, 0.4106], ["N", 0.6667, 0.8333, 0.4106], ["N", 0.5, 0.0, 0.4106], ["N", 0.6667, 0.3333, 0.4106], ["N", 0.8333, 0.6667, 0.4106], ["N", 0.8333, 0.1667, 0.4106], ["Ga", 0.0, 0.5, 0.3696], ["Ga", 0.1667, 0.8333, 0.3696], ["Ga", 0.0, 0.0, 0.3696], ["Ga", 0.1667, 0.3333, 0.3696], ["Ga", 0.3333, 0.6667, 0.3696], ["Ga", 0.3333, 0.1667, 0.3696], ["Ga", 0.5, 0.5, 0.3696], ["Ga", 0.6667, 0.8333, 0.3696], ["Ga", 0.5, 0.0, 0.3696], ["Ga", 0.6667, 0.3333, 0.3696], ["Ga", 0.8333, 0.6667, 0.3696], ["Ga", 0.8333, 0.1667, 0.3696], ["N", 0.1667, 0.6667, 0.3562], ["N", 0.3333, 1.0, 0.3562], ["N", 0.1667, 0.1667, 0.3562], ["N", 0.3333, 0.5, 0.3562], ["N", 0.5, 0.8333, 0.3562], ["N", 0.5, 0.3333, 0.3562], ["N", 0.6667, 0.6667, 0.3562], ["N", 0.8333, 1.0, 0.3562], ["N", 0.6667, 0.1667, 0.3562], ["N", 0.8333, 0.5, 0.3562], ["N", 0.0, 0.8333, 0.3562], ["N", 1.0, 0.3333, 0.3562], ["H", 0.3333, 1.0, 0.3349], ["H", 0.1667, 0.1667, 0.3349], ["H", 0.3333, 0.5, 0.3349], ["H", 0.5, 0.8333, 0.3349], ["H", 0.6667, 0.6667, 0.3349], ["H", 0.6667, 0.1667, 0.3349], ["H", 0.8333, 0.5, 0.3349], ["H", 0.0, 0.8333, 0.3349], ["H", 1.0, 0.3333, 0.3349], ["Ga", 0.0007, 0.5042, 0.9996], ["Ga", 0.1708, 0.8349, 0.9999], ["Ga", 0.0016, 0.0018, 0.9991], ["Ga", 0.1649, 0.3308, 0.0009], ["Ga", 0.3319, 0.6636, 0.0002], ["Ga", 0.3335, 0.168, 0.0001], ["Ga", 0.4996, 0.5016, 0.0003], ["Ga", 0.6711, 0.8364, 0.0018], ["Ga", 0.504, 0.0018, 0.9998], ["Ga", 0.671, 0.3312, 0.0006], ["Ga", 0.8325, 0.6656, 1.0], ["Ga", 0.8362, 0.1681, 0.0037], ["N", 0.1696, 0.6687, 0.0136], ["N", 0.3365, 0.0024, 0.0126], ["N", 0.1667, 0.1656, 0.0139], ["N", 0.3319, 0.4977, 0.0137], ["N", 0.5, 0.8327, 0.0128], ["N", 0.5024, 0.3345, 0.0123], ["N", 0.668, 0.6674, 0.0137], ["N", 0.8372, 0.9998, 0.0142], ["N", 0.6662, 0.1652, 0.015], ["N", 0.8337, 0.5004, 0.0136], ["N", 0.0015, 0.8344, 0.0123], ["N", 0.0028, 0.3389, 0.0137], ["Ga", 0.1671, 0.6669, 0.0543], ["Ga", 0.3338, 0.0003, 0.054], ["Ga", 0.1665, 0.1662, 0.0545], ["Ga", 0.3332, 0.4997, 0.0545], ["Ga", 0.4997, 0.8334, 0.0542], ["Ga", 0.5004, 0.3335, 0.054], ["Ga", 0.6671, 0.6664, 0.0545], ["Ga", 0.8344, 0.9996, 0.0549], ["Ga", 0.6659, 0.1664, 0.0551], ["Ga", 0.8336, 0.5001, 0.0544], ["Ga", 0.0003, 0.8337, 0.0538], ["Ga", 0.0011, 0.3351, 0.0546], ["N", 0.0, 0.5, 0.0677], ["N", 0.1667, 0.8333, 0.0677], ["N", 0.0, 0.0, 0.0677], ["N", 0.1667, 0.3333, 0.0677], ["N", 0.3333, 0.6667, 0.0677], ["N", 0.3333, 0.1667, 0.0677], ["N", 0.5, 0.5, 0.0677], ["N", 0.6667, 0.8333, 0.0677], ["N", 0.5, 0.0, 0.0677], ["N", 0.6667, 0.3333, 0.0677], ["N", 0.8333, 0.6667, 0.0677], ["N", 0.8333, 0.1667, 0.0677], ["Ga", 0.0, 0.5, 0.1087], ["Ga", 0.1667, 0.8333, 0.1087], ["Ga", 0.0, 0.0, 0.1087], ["Ga", 0.1667, 0.3333, 0.1087], ["Ga", 0.3333, 0.6667, 0.1087], ["Ga", 0.3333, 0.1667, 0.1087], ["Ga", 0.5, 0.5, 0.1087], ["Ga", 0.6667, 0.8333, 0.1087], ["Ga", 0.5, 0.0, 0.1087], ["Ga", 0.6667, 0.3333, 0.1087], ["Ga", 0.8333, 0.6667, 0.1087], ["Ga", 0.8333, 0.1667, 0.1087], ["N", 0.1667, 0.6667, 0.1221], ["N", 0.3333, 1.0, 0.1221], ["N", 0.1667, 0.1667, 0.1221], ["N", 0.3333, 0.5, 0.1221], ["N", 0.5, 0.8333, 0.1221], ["N", 0.5, 0.3333, 0.1221], ["N", 0.6667, 0.6667, 0.1221], ["N", 0.8333, 1.0, 0.1221], ["N", 0.6667, 0.1667, 0.1221], ["N", 0.8333, 0.5, 0.1221], ["N", 0.0, 0.8333, 0.1221], ["N", 1.0, 0.3333, 0.1221], ["Ga", 0.1667, 0.6667, 0.163], ["Ga", 0.3333, 1.0, 0.163], ["Ga", 0.1667, 0.1667, 0.163], ["Ga", 0.3333, 0.5, 0.163], ["Ga", 0.5, 0.8333, 0.163], ["Ga", 0.5, 0.3333, 0.163], ["Ga", 0.6667, 0.6667, 0.163], ["Ga", 0.8333, 1.0, 0.163], ["Ga", 0.6667, 0.1667, 0.163], ["Ga", 0.8333, 0.5, 0.163], ["Ga", 0.0, 0.8333, 0.163], ["Ga", 1.0, 0.3333, 0.163], ["N", 0.0, 0.5, 0.1764], ["N", 0.1667, 0.8333, 0.1764], ["N", 0.0, 0.0, 0.1764], ["N", 0.1667, 0.3333, 0.1764], ["N", 0.3333, 0.6667, 0.1764], ["N", 0.3333, 0.1667, 0.1764], ["N", 0.5, 0.5, 0.1764], ["N", 0.6667, 0.8333, 0.1764], ["N", 0.5, 0.0, 0.1764], ["N", 0.6667, 0.3333, 0.1764], ["N", 0.8333, 0.6667, 0.1764], ["N", 0.8333, 0.1667, 0.1764], ["Ga", 0.0, 0.5, 0.2173], ["Ga", 0.1667, 0.8333, 0.2173], ["Ga", 0.0, 0.0, 0.2173], ["Ga", 0.1667, 0.3333, 0.2173], ["Ga", 0.3333, 0.6667, 0.2173], ["Ga", 0.3333, 0.1667, 0.2173], ["Ga", 0.5, 0.5, 0.2173], ["Ga", 0.6667, 0.8333, 0.2173], ["Ga", 0.5, 0.0, 0.2173], ["Ga", 0.6667, 0.3333, 0.2173], ["Ga", 0.8333, 0.6667, 0.2173], ["Ga", 0.8333, 0.1667, 0.2173], ["N", 0.1667, 0.6667, 0.2307], ["N", 0.3333, 1.0, 0.2307], ["N", 0.1667, 0.1667, 0.2307], ["N", 0.3333, 0.5, 0.2307], ["N", 0.5, 0.8333, 0.2307], ["N", 0.5, 0.3333, 0.2307], ["N", 0.6667, 0.6667, 0.2307], ["N", 0.8333, 1.0, 0.2307], ["N", 0.6667, 0.1667, 0.2307], ["N", 0.8333, 0.5, 0.2307], ["N", 0.0, 0.8333, 0.2307], ["N", 1.0, 0.3333, 0.2307], ["H", 0.3333, 1.0, 0.2521], ["H", 0.1667, 0.1667, 0.2521], ["H", 0.3333, 0.5, 0.2521], ["H", 0.5, 0.8333, 0.2521], ["H", 0.6667, 0.6667, 0.2521], ["H", 0.6667, 0.1667, 0.2521], ["H", 0.8333, 0.5, 0.2521], ["H", 0.0, 0.8333, 0.2521], ["H", 1.0, 0.3333, 0.2521], ["O", 0.2101, 0.4828, 0.7461], ["Nb", 0.9447, 0.614, 0.8746], ["La", 0.837, 0.8741, 0.9108], ["O", 0.1756, 0.8331, 0.9609], ["O", 0.6125, 0.6574, 0.915], ["O", 0.5082, 0.9801, 0.6267], ["O", 0.6493, 0.2194, 0.8159], ["O", 0.3869, 0.691, 0.8408], ["Nb", 0.1785, 0.9295, 0.779], ["Nb", 0.5197, 0.698, 0.9427], ["O", 0.0075, 0.1229, 0.9046], ["O", 0.8198, 0.1595, 0.9662], ["O", 0.8069, 0.1305, 0.6257], ["O", 0.7683, 0.9144, 0.7863], ["Nb", 0.0055, 0.7, 0.9399], ["Nb", 0.1675, 0.1688, 0.9396], ["O", 0.6689, 0.844, 0.8687], ["Nb", 0.3822, 0.5059, 0.7334], ["O", 0.3787, 0.03, 0.6725], ["O", 0.6289, 0.8158, 0.6229], ["O", 0.9242, 0.7267, 0.6787], ["La", 0.977, 0.3485, 0.732], ["O", 0.8706, 0.3168, 0.9195], ["O", 0.8876, 0.0953, 0.7302], ["La", 0.8758, 0.8695, 0.8201], ["O", 0.1, 0.6603, 0.9103], ["O", 0.0566, 0.3864, 0.8802], ["O", 0.2171, 0.7843, 0.7783], ["O", 0.5838, 0.9984, 0.7511], ["O", 0.6718, 0.8323, 0.9621], ["La", 0.8924, 0.3061, 0.8187], ["O", 0.7426, 0.0522, 0.9146], ["Nb", 0.9334, 0.854, 0.6544], ["O", 0.2665, 0.3466, 0.9151], ["O", 0.6117, 0.0039, 0.6779], ["O", 0.5206, 0.0184, 0.9606], ["O", 0.1163, 0.6382, 0.8567], ["La", 0.5714, 0.1967, 0.8578], ["O", 0.1745, 0.8585, 0.6262], ["O", 0.3553, 0.0799, 0.7829], ["O", 0.0148, 0.0249, 0.9599], ["O", 0.5635, 0.1718, 0.9133], ["Nb", 0.6902, 0.9721, 0.6459], ["La", 0.1467, 0.4846, 0.9294], ["O", 0.3388, 0.6453, 0.9611], ["Nb", 0.7582, 0.0282, 0.7584], ["O", 0.1128, 0.0033, 0.811], ["La", 0.6258, 0.4461, 0.9307], ["Nb", 0.3282, 0.282, 0.8831], ["O", 0.6447, 0.3037, 0.664], ["O", 0.1076, 0.0122, 0.6691], ["O", 0.8348, 0.6575, 0.9609], ["O", 0.3252, 0.7006, 0.6265], ["Nb", 0.9075, 0.5835, 0.7674], ["O", 0.8493, 0.7241, 0.6244], ["Nb", 0.3206, 0.8718, 0.6491], ["La", 0.239, 0.5206, 0.6627], ["O", 0.9334, 0.5587, 0.7305], ["Nb", 0.5911, 0.1657, 0.6898], ["O", 0.7248, 0.4589, 0.7735], ["La", 0.2876, 0.627, 0.7867], ["La", 0.8865, 0.4936, 0.6723], ["O", 0.3124, 0.1707, 0.9611], ["Nb", 0.6928, 0.1601, 0.9409], ["O", 0.9134, 0.7536, 0.862], ["O", 0.3686, 0.3334, 0.7341], ["O", 0.7842, 0.1737, 0.862], ["O", 0.4749, 0.6305, 0.7621], ["O", 0.4082, 0.5771, 0.6978], ["O", 0.2505, 0.3027, 0.7948], ["O", 0.2623, 0.1185, 0.9079], ["O", 0.8222, 0.208, 0.7739], ["O", 0.9938, 0.1425, 0.8303], ["O", 0.1534, 0.3102, 0.962], ["Nb", 0.8951, 0.2059, 0.8929], ["O", 0.244, 0.7369, 0.675], ["O", 0.8276, 0.4541, 0.8563], ["O", 0.6816, 0.3154, 0.9621], ["O", 0.9958, 0.4931, 0.7828], ["O", 0.2476, 0.2838, 0.675], ["O", 0.3147, 0.167, 0.8507], ["O", 0.3308, 0.6029, 0.8901], ["O", 0.0263, 0.855, 0.9198], ["Nb", 0.4868, 0.7949, 0.8754], ["O", 0.1312, 0.9588, 0.7444], ["O", 0.5075, 0.5277, 0.9619], ["O", 0.9543, 0.7587, 0.7866], ["O", 0.3387, 0.1921, 0.6239], ["O", 0.1497, 0.4608, 0.8209], ["O", 0.4841, 0.8173, 0.9176], ["O", 0.8429, 0.5786, 0.91], ["O", 0.04, 0.4285, 0.6874], ["O", 0.1652, 0.3232, 0.625], ["O", 0.518, 0.3726, 0.8846], ["La", 0.3523, 0.9597, 0.9221], ["O", 0.9831, 0.4976, 0.6293], ["Nb", 0.1872, 0.1778, 0.6433], ["Nb", 0.1838, 0.1994, 0.8244], ["Nb", 0.2095, 0.5323, 0.8566], ["O", 0.257, 0.3595, 0.8556], ["O", 0.7546, 0.2658, 0.7104], ["O", 0.8089, 0.9169, 0.6654], ["O", 0.4511, 0.9421, 0.8731], ["La", 0.5816, 0.2086, 0.7671], ["La", 0.2592, 0.1203, 0.7105], ["O", 0.0168, 0.0228, 0.6229], ["O", 0.0171, 0.5432, 0.9617], ["O", 0.4827, 0.1694, 0.7199]]}, "structure_after_r2scan": {"lattice_angstrom": [[9.567, 5.524, 0.0], [-9.567, 5.524, 0.0], [0.0, 0.0, 47.803]], "sites_fractional": [["Ga", 0.9998, 0.5016, 0.5921], ["Ga", 0.1649, 0.8332, 0.5882], ["Ga", 0.0007, 0.0016, 0.5855], ["Ga", 0.1639, 0.3323, 0.5873], ["Ga", 0.3333, 0.6749, 0.5893], ["Ga", 0.3315, 0.1645, 0.5862], ["Ga", 0.4995, 0.5024, 0.5804], ["Ga", 0.6621, 0.8311, 0.5854], ["Ga", 0.5001, 0.9966, 0.5884], ["Ga", 0.6711, 0.336, 0.582], ["Ga", 0.8382, 0.6749, 0.5877], ["Ga", 0.835, 0.1651, 0.5884], ["N", 0.1626, 0.6655, 0.5744], ["N", 0.3355, 0.0004, 0.5741], ["N", 0.169, 0.17, 0.5723], ["N", 0.3322, 0.5033, 0.5746], ["N", 0.498, 0.8333, 0.5722], ["N", 0.5015, 0.3343, 0.5736], ["N", 0.6678, 0.6665, 0.5729], ["N", 0.8314, 0.9985, 0.5731], ["N", 0.6673, 0.167, 0.5745], ["N", 0.8345, 0.5052, 0.5744], ["N", 0.0035, 0.8366, 0.5727], ["N", 0.9977, 0.3337, 0.5749], ["Ga", 0.1656, 0.6664, 0.5339], ["Ga", 0.3332, 0.9987, 0.5333], ["Ga", 0.1665, 0.1671, 0.5324], ["Ga", 0.3308, 0.501, 0.5327], ["Ga", 0.4988, 0.8329, 0.5325], ["Ga", 0.4993, 0.332, 0.5315], ["Ga", 0.669, 0.6686, 0.5319], ["Ga", 0.8335, 0.0002, 0.5327], ["Ga", 0.6666, 0.1645, 0.5328], ["Ga", 0.8362, 0.5028, 0.533], ["Ga", 0.0017, 0.8343, 0.5326], ["Ga", 0.9992, 0.3339, 0.5338], ["N", 0.0, 0.5, 0.5192], ["N", 0.1667, 0.8333, 0.5192], ["N", 0.0, 0.0, 0.5192], ["N", 0.1667, 0.3333, 0.5192], ["N", 0.3333, 0.6667, 0.5192], ["N", 0.3333, 0.1667, 0.5192], ["N", 0.5, 0.5, 0.5192], ["N", 0.6667, 0.8333, 0.5192], ["N", 0.5, 0.0, 0.5192], ["N", 0.6667, 0.3333, 0.5192], ["N", 0.8333, 0.6667, 0.5192], ["N", 0.8333, 0.1667, 0.5192], ["Ga", 0.0, 0.5, 0.4783], ["Ga", 0.1667, 0.8333, 0.4783], ["Ga", 0.0, 0.0, 0.4783], ["Ga", 0.1667, 0.3333, 0.4783], ["Ga", 0.3333, 0.6667, 0.4783], ["Ga", 0.3333, 0.1667, 0.4783], ["Ga", 0.5, 0.5, 0.4783], ["Ga", 0.6667, 0.8333, 0.4783], ["Ga", 0.5, 0.0, 0.4783], ["Ga", 0.6667, 0.3333, 0.4783], ["Ga", 0.8333, 0.6667, 0.4783], ["Ga", 0.8333, 0.1667, 0.4783], ["N", 0.1667, 0.6667, 0.4649], ["N", 0.3333, 1.0, 0.4649], ["N", 0.1667, 0.1667, 0.4649], ["N", 0.3333, 0.5, 0.4649], ["N", 0.5, 0.8333, 0.4649], ["N", 0.5, 0.3333, 0.4649], ["N", 0.6667, 0.6667, 0.4649], ["N", 0.8333, 1.0, 0.4649], ["N", 0.6667, 0.1667, 0.4649], ["N", 0.8333, 0.5, 0.4649], ["N", 0.0, 0.8333, 0.4649], ["N", 1.0, 0.3333, 0.4649], ["Ga", 0.1667, 0.6667, 0.424], ["Ga", 0.3333, 1.0, 0.424], ["Ga", 0.1667, 0.1667, 0.424], ["Ga", 0.3333, 0.5, 0.424], ["Ga", 0.5, 0.8333, 0.424], ["Ga", 0.5, 0.3333, 0.424], ["Ga", 0.6667, 0.6667, 0.424], ["Ga", 0.8333, 1.0, 0.424], ["Ga", 0.6667, 0.1667, 0.424], ["Ga", 0.8333, 0.5, 0.424], ["Ga", 0.0, 0.8333, 0.424], ["Ga", 1.0, 0.3333, 0.424], ["N", 0.0, 0.5, 0.4106], ["N", 0.1667, 0.8333, 0.4106], ["N", 0.0, 0.0, 0.4106], ["N", 0.1667, 0.3333, 0.4106], ["N", 0.3333, 0.6667, 0.4106], ["N", 0.3333, 0.1667, 0.4106], ["N", 0.5, 0.5, 0.4106], ["N", 0.6667, 0.8333, 0.4106], ["N", 0.5, 0.0, 0.4106], ["N", 0.6667, 0.3333, 0.4106], ["N", 0.8333, 0.6667, 0.4106], ["N", 0.8333, 0.1667, 0.4106], ["Ga", 0.0, 0.5, 0.3696], ["Ga", 0.1667, 0.8333, 0.3696], ["Ga", 0.0, 0.0, 0.3696], ["Ga", 0.1667, 0.3333, 0.3696], ["Ga", 0.3333, 0.6667, 0.3696], ["Ga", 0.3333, 0.1667, 0.3696], ["Ga", 0.5, 0.5, 0.3696], ["Ga", 0.6667, 0.8333, 0.3696], ["Ga", 0.5, 0.0, 0.3696], ["Ga", 0.6667, 0.3333, 0.3696], ["Ga", 0.8333, 0.6667, 0.3696], ["Ga", 0.8333, 0.1667, 0.3696], ["N", 0.1667, 0.6667, 0.3562], ["N", 0.3333, 1.0, 0.3562], ["N", 0.1667, 0.1667, 0.3562], ["N", 0.3333, 0.5, 0.3562], ["N", 0.5, 0.8333, 0.3562], ["N", 0.5, 0.3333, 0.3562], ["N", 0.6667, 0.6667, 0.3562], ["N", 0.8333, 1.0, 0.3562], ["N", 0.6667, 0.1667, 0.3562], ["N", 0.8333, 0.5, 0.3562], ["N", 0.0, 0.8333, 0.3562], ["N", 1.0, 0.3333, 0.3562], ["H", 0.3333, 1.0, 0.3349], ["H", 0.1667, 0.1667, 0.3349], ["H", 0.3333, 0.5, 0.3349], ["H", 0.5, 0.8333, 0.3349], ["H", 0.6667, 0.6667, 0.3349], ["H", 0.6667, 0.1667, 0.3349], ["H", 0.8333, 0.5, 0.3349], ["H", 0.0, 0.8333, 0.3349], ["H", 1.0, 0.3333, 0.3349], ["Ga", 0.9998, 0.5029, 0.9989], ["Ga", 0.1687, 0.8325, 0.9988], ["Ga", 0.0014, 0.0007, 0.9994], ["Ga", 0.1644, 0.3298, 0.0004], ["Ga", 0.3293, 0.6608, 0.0002], ["Ga", 0.3324, 0.1662, 0.0002], ["Ga", 0.4981, 0.4998, 0.0003], ["Ga", 0.6681, 0.8344, 0.002], ["Ga", 0.5027, 0.0007, 0.9992], ["Ga", 0.67, 0.3305, 0.0001], ["Ga", 0.8323, 0.6658, 0.9991], ["Ga", 0.8346, 0.1667, 0.003], ["N", 0.1677, 0.6672, 0.0134], ["N", 0.3347, 0.9998, 0.0124], ["N", 0.1661, 0.165, 0.014], ["N", 0.3309, 0.496, 0.0139], ["N", 0.4978, 0.8311, 0.0129], ["N", 0.5016, 0.3331, 0.0124], ["N", 0.6672, 0.6662, 0.0136], ["N", 0.8356, 0.9983, 0.0141], ["N", 0.665, 0.1644, 0.0148], ["N", 0.8331, 0.5003, 0.0132], ["N", 0.0011, 0.8332, 0.0124], ["N", 0.0018, 0.3374, 0.0134], ["Ga", 0.1667, 0.6668, 0.054], ["Ga", 0.3335, 0.9997, 0.0537], ["Ga", 0.1664, 0.1664, 0.0544], ["Ga", 0.3329, 0.4994, 0.0544], ["Ga", 0.4992, 0.8332, 0.054], ["Ga", 0.5004, 0.3333, 0.0538], ["Ga", 0.6672, 0.6663, 0.0543], ["Ga", 0.8342, 0.9996, 0.0547], ["Ga", 0.6656, 0.1663, 0.0548], ["Ga", 0.8336, 0.5002, 0.0539], ["Ga", 0.0002, 0.8333, 0.0535], ["Ga", 0.0011, 0.3351, 0.0542], ["N", 0.0, 0.5, 0.0677], ["N", 0.1667, 0.8333, 0.0677], ["N", 0.0, 0.0, 0.0677], ["N", 0.1667, 0.3333, 0.0677], ["N", 0.3333, 0.6667, 0.0677], ["N", 0.3333, 0.1667, 0.0677], ["N", 0.5, 0.5, 0.0677], ["N", 0.6667, 0.8333, 0.0677], ["N", 0.5, 0.0, 0.0677], ["N", 0.6667, 0.3333, 0.0677], ["N", 0.8333, 0.6667, 0.0677], ["N", 0.8333, 0.1667, 0.0677], ["Ga", 0.0, 0.5, 0.1087], ["Ga", 0.1667, 0.8333, 0.1087], ["Ga", 0.0, 0.0, 0.1087], ["Ga", 0.1667, 0.3333, 0.1087], ["Ga", 0.3333, 0.6667, 0.1087], ["Ga", 0.3333, 0.1667, 0.1087], ["Ga", 0.5, 0.5, 0.1087], ["Ga", 0.6667, 0.8333, 0.1087], ["Ga", 0.5, 0.0, 0.1087], ["Ga", 0.6667, 0.3333, 0.1087], ["Ga", 0.8333, 0.6667, 0.1087], ["Ga", 0.8333, 0.1667, 0.1087], ["N", 0.1667, 0.6667, 0.1221], ["N", 0.3333, 1.0, 0.1221], ["N", 0.1667, 0.1667, 0.1221], ["N", 0.3333, 0.5, 0.1221], ["N", 0.5, 0.8333, 0.1221], ["N", 0.5, 0.3333, 0.1221], ["N", 0.6667, 0.6667, 0.1221], ["N", 0.8333, 1.0, 0.1221], ["N", 0.6667, 0.1667, 0.1221], ["N", 0.8333, 0.5, 0.1221], ["N", 0.0, 0.8333, 0.1221], ["N", 1.0, 0.3333, 0.1221], ["Ga", 0.1667, 0.6667, 0.163], ["Ga", 0.3333, 1.0, 0.163], ["Ga", 0.1667, 0.1667, 0.163], ["Ga", 0.3333, 0.5, 0.163], ["Ga", 0.5, 0.8333, 0.163], ["Ga", 0.5, 0.3333, 0.163], ["Ga", 0.6667, 0.6667, 0.163], ["Ga", 0.8333, 1.0, 0.163], ["Ga", 0.6667, 0.1667, 0.163], ["Ga", 0.8333, 0.5, 0.163], ["Ga", 0.0, 0.8333, 0.163], ["Ga", 1.0, 0.3333, 0.163], ["N", 0.0, 0.5, 0.1764], ["N", 0.1667, 0.8333, 0.1764], ["N", 0.0, 0.0, 0.1764], ["N", 0.1667, 0.3333, 0.1764], ["N", 0.3333, 0.6667, 0.1764], ["N", 0.3333, 0.1667, 0.1764], ["N", 0.5, 0.5, 0.1764], ["N", 0.6667, 0.8333, 0.1764], ["N", 0.5, 0.0, 0.1764], ["N", 0.6667, 0.3333, 0.1764], ["N", 0.8333, 0.6667, 0.1764], ["N", 0.8333, 0.1667, 0.1764], ["Ga", 0.0, 0.5, 0.2173], ["Ga", 0.1667, 0.8333, 0.2173], ["Ga", 0.0, 0.0, 0.2173], ["Ga", 0.1667, 0.3333, 0.2173], ["Ga", 0.3333, 0.6667, 0.2173], ["Ga", 0.3333, 0.1667, 0.2173], ["Ga", 0.5, 0.5, 0.2173], ["Ga", 0.6667, 0.8333, 0.2173], ["Ga", 0.5, 0.0, 0.2173], ["Ga", 0.6667, 0.3333, 0.2173], ["Ga", 0.8333, 0.6667, 0.2173], ["Ga", 0.8333, 0.1667, 0.2173], ["N", 0.1667, 0.6667, 0.2307], ["N", 0.3333, 1.0, 0.2307], ["N", 0.1667, 0.1667, 0.2307], ["N", 0.3333, 0.5, 0.2307], ["N", 0.5, 0.8333, 0.2307], ["N", 0.5, 0.3333, 0.2307], ["N", 0.6667, 0.6667, 0.2307], ["N", 0.8333, 1.0, 0.2307], ["N", 0.6667, 0.1667, 0.2307], ["N", 0.8333, 0.5, 0.2307], ["N", 0.0, 0.8333, 0.2307], ["N", 1.0, 0.3333, 0.2307], ["H", 0.3333, 1.0, 0.2521], ["H", 0.1667, 0.1667, 0.2521], ["H", 0.3333, 0.5, 0.2521], ["H", 0.5, 0.8333, 0.2521], ["H", 0.6667, 0.6667, 0.2521], ["H", 0.6667, 0.1667, 0.2521], ["H", 0.8333, 0.5, 0.2521], ["H", 0.0, 0.8333, 0.2521], ["H", 1.0, 0.3333, 0.2521], ["O", 0.2128, 0.4575, 0.7428], ["Nb", 0.9261, 0.5787, 0.8732], ["La", 0.8367, 0.8814, 0.9228], ["O", 0.1691, 0.8242, 0.9601], ["O", 0.6112, 0.6566, 0.9162], ["O", 0.5067, 0.9747, 0.6261], ["O", 0.641, 0.192, 0.8152], ["O", 0.366, 0.6775, 0.839], ["Nb", 0.163, 0.9029, 0.7773], ["Nb", 0.5082, 0.6891, 0.9426], ["O", 0.0037, 0.1141, 0.9072], ["O", 0.8179, 0.1569, 0.9659], ["O", 0.8063, 0.1229, 0.626], ["O", 0.76, 0.8901, 0.7844], ["Nb", 0.9991, 0.6883, 0.9379], ["Nb", 0.1698, 0.1665, 0.9392], ["O", 0.6431, 0.8245, 0.867], ["Nb", 0.3926, 0.495, 0.7327], ["O", 0.3779, 0.0255, 0.6715], ["O", 0.6266, 0.8066, 0.6229], ["O", 0.9269, 0.7194, 0.678], ["La", 0.9741, 0.3239, 0.7311], ["O", 0.863, 0.3084, 0.9181], ["O", 0.882, 0.0737, 0.7288], ["La", 0.8678, 0.8464, 0.8188], ["O", 0.0937, 0.6479, 0.9084], ["O", 0.0512, 0.3653, 0.8803], ["O", 0.1682, 0.7363, 0.7711], ["O", 0.5765, 0.9759, 0.7489], ["O", 0.66, 0.8265, 0.9626], ["La", 0.8846, 0.2836, 0.8166], ["O", 0.7342, 0.0429, 0.9153], ["Nb", 0.9394, 0.8489, 0.6544], ["O", 0.268, 0.338, 0.915], ["O", 0.601, 0.9848, 0.6765], ["O", 0.5187, 0.0154, 0.9604], ["O", 0.088, 0.5923, 0.8535], ["La", 0.5669, 0.1792, 0.8574], ["O", 0.1712, 0.8517, 0.6267], ["O", 0.3492, 0.0275, 0.7821], ["O", 0.0113, 0.019, 0.9604], ["O", 0.5591, 0.1666, 0.9134], ["Nb", 0.6926, 0.962, 0.6462], ["La", 0.1401, 0.4733, 0.928], ["O", 0.3275, 0.6331, 0.9615], ["Nb", 0.7494, 0.0026, 0.7565], ["O", 0.1117, 0.9783, 0.8109], ["La", 0.6159, 0.4401, 0.9295], ["Nb", 0.3235, 0.2668, 0.882], ["O", 0.639, 0.2956, 0.6624], ["O", 0.1117, 0.0085, 0.6692], ["O", 0.8347, 0.6655, 0.9601], ["O", 0.3212, 0.6925, 0.6264], ["Nb", 0.9232, 0.5683, 0.7664], ["O", 0.8488, 0.7244, 0.6239], ["Nb", 0.3225, 0.8662, 0.649], ["La", 0.2472, 0.5185, 0.6646], ["O", 0.9261, 0.5366, 0.7288], ["Nb", 0.5905, 0.1557, 0.6877], ["O", 0.7463, 0.4361, 0.776], ["La", 0.2718, 0.6049, 0.7838], ["La", 0.8817, 0.4784, 0.6737], ["O", 0.3104, 0.1656, 0.9615], ["Nb", 0.6917, 0.1611, 0.9402], ["O", 0.8993, 0.7097, 0.8566], ["O", 0.3891, 0.3267, 0.7339], ["O", 0.782, 0.1494, 0.861], ["O", 0.4701, 0.6172, 0.7623], ["O", 0.4239, 0.5718, 0.6974], ["O", 0.2571, 0.2691, 0.7936], ["O", 0.2562, 0.1081, 0.9085], ["O", 0.8111, 0.1823, 0.7722], ["O", 0.9877, 0.1206, 0.8268], ["O", 0.152, 0.3063, 0.9619], ["Nb", 0.8888, 0.1912, 0.8923], ["O", 0.2544, 0.7365, 0.6758], ["O", 0.8, 0.4122, 0.8578], ["O", 0.679, 0.3159, 0.9617], ["O", 0.0062, 0.4633, 0.779], ["O", 0.2471, 0.2782, 0.676], ["O", 0.3085, 0.1455, 0.8514], ["O", 0.3218, 0.5823, 0.8883], ["O", 0.0206, 0.8446, 0.9187], ["Nb", 0.4671, 0.7781, 0.8739], ["O", 0.1251, 0.9597, 0.7445], ["O", 0.5003, 0.5197, 0.962], ["O", 0.9431, 0.7388, 0.7848], ["O", 0.3404, 0.1899, 0.6241], ["O", 0.1498, 0.432, 0.8187], ["O", 0.4634, 0.7969, 0.9172], ["O", 0.8358, 0.5624, 0.9101], ["O", 0.0444, 0.4208, 0.6866], ["O", 0.1711, 0.3237, 0.6254], ["O", 0.5127, 0.3622, 0.8835], ["La", 0.3483, 0.9502, 0.922], ["O", 0.9679, 0.4887, 0.6285], ["Nb", 0.1894, 0.1752, 0.644], ["Nb", 0.1781, 0.1737, 0.8234], ["Nb", 0.2017, 0.5076, 0.8542], ["O", 0.2471, 0.3372, 0.8548], ["O", 0.7624, 0.2521, 0.7055], ["O", 0.8117, 0.9094, 0.6651], ["O", 0.4359, 0.9308, 0.8739], ["La", 0.5774, 0.185, 0.7675], ["La", 0.2659, 0.1132, 0.7108], ["O", 0.0201, 0.0235, 0.6231], ["O", 0.0113, 0.5358, 0.961], ["O", 0.4913, 0.1603, 0.7189]]}, "definitions": "The barrier for holes is the channel's valence edge less the insulator's, and that for electrons is the insulator's conduction edge less the channel's. By our own rule, the glass's valence edge passes over one filled level for every 20 anions, which in oxides usually puts it 0.2 to 0.7 eV under the highest, and with nitrogen can put it further. Its conduction edge passes over up to as many empty levels that are spread over fewer than ten atoms.", "run_times": ["r²SCAN and HSE06 on the channel's crystal (4 atoms): 11 s on 16 vCPUs (Intel Xeon).", "melt, quench and vibrations of the glass with PET-MAD, 6 runs (93 atoms): 1,845 to 2,363 s each on 4 vCPUs (AMD EPYC).", "r²SCAN relaxation of the glass in the DFT code, 6 runs (93 atoms): 279 to 1,120 s each on 16 vCPUs (Intel Xeon).", "levels of the glass in the DFT code, once with HSE06 and twice with dielectric-dependent PBE0, 6 runs (93 atoms): 301 to 709 s each on 16 vCPUs (Intel Xeon).", "melt and quench of the insulator on the channel with PET-MAD, 10 runs (276 atoms): 836 to 1,440 s each on 16 vCPUs (AMD EPYC, Intel Xeon).", "r²SCAN relaxation of the stack in the DFT code, 10 runs (366 atoms): 447 to 1,563 s each on 16 vCPUs (AMD EPYC, Intel Xeon)."]}